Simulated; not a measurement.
{"formula": "Ba2FeOsO6", "space_group": "R-3m", "property": "refractive index and optical absorption", "method": {"name": "r²SCAN+U by independent particles, moved to HSE06's gap, without excitons, local fields, phonons or spin–orbit coupling", "program": "dft", "known_error": "We have no test on magnets, and in our tests on 54 other crystals with direct gaps over 1.2 eV, it missed the refractive index measured below the gap by 3% on average."}, "notes": ["In a magnet one shift for all transitions is crude, and those within an ion's own shell, which colour many such crystals, are missing. If p, d or f levels of Os form a band edge, spin–orbit coupling mixes them, which can brighten a weak or forbidden transition, though not one that parity forbids.", "Spin–orbit coupling, which is left out, may change the gap and this spectrum.", "The onsets share the error of HSE06's gap. In our tests on 44 magnetic insulators of 3d metals, HSE06 missed the measured gap, mostly an edge of absorption, by 0.7 eV on average, and was usually too wide.", "Coordinates of k are in the reciprocal axes of the conventional cell.", "The remaining notes are on the crystal's structure and ground state.", "With spin–orbit coupling a gap in r²SCAN+U is usually too narrow, so it needn't be nearer the real one than the gap without.", "The magnetic orders were compared without spin–orbit coupling, which is strong on Os, and can change which is lowest.", "r²SCAN+U can choose the wrong magnetic order, or give one to a crystal that really has none."], "caution": "Some of these results are doubtful; see the notes after them.", "values": {"refractive_index_at_long_wavelengths": 2.32, "electronic_permittivity": 5.39, "refractive_index_at_589_nm": 2.52, "refractive_index_at_589_nm_by_polarisation": {"across c": 2.48, "along c": 2.61}, "birefringence_at_long_wavelengths": 0.092, "birefringence_at_589_nm": 0.13, "abbe_number": null, "onset_of_direct_absorption_at_1_per_μm_eV": 2.64, "onset_above_band_gap_eV": 0.42, "onset_of_direct_absorption_at_10_per_μm_eV": 2.7, "direct_absorption_at_589_nm_per_μm": 0, "efficiency_of_an_ideal_solar_cell_0.5_μm_thick_by_direct_absorption_percent": 8.1}, "structure": {"cell": {"a": 5.771, "c": 28.448}, "sites": [["Ba", "6c", 0, 0, 0.1286], ["Ba", "6c", 0, 0, 0.2837], ["Fe", "6c", 0, 0, 0.4057], ["Os", "3a", 0, 0, 0], ["Os", "3b", 0, 0, 0.5], ["O", "18h", 0.1535, 0.8465, 0.4572], ["O", "18h", 0.1611, 0.8389, 0.0392]], "relaxed_in": "r²SCAN+U (U = 2.5 eV on Fe)", "starting_structure": "a calculated one from the Alexandria database"}, "ground_state": {"method": "r²SCAN+U", "program": "dft", "energy_above_hull_meV_per_atom": 7, "magnetic_order": "ferrimagnetic"}, "notes_on_the_results": {"notes": ["Every transition is moved up by 1.15 eV, which makes the least direct gap 2.63 eV, as in HSE06. The band gap in HSE06 is 2.22 eV, and without a phonon or the flip of a spin nothing is absorbed between the two.", "The transition across r²SCAN+U's least direct gap, at the zone-boundary point k = (0, 0.5, 1), is weak: its Kane energy 2|p|²/m is 0.09 eV, as a mean over polarisations (0.07 across c and 0.14 along c). That is summed over the 2 transitions within about 0.03 eV of the lowest. The first transition at that point whose mean Kane energy is 1 eV or more lies 2.00 eV higher. But absorption is strong just above that gap, so the transition across the least direct gap doesn't describe the edge.", "The polarisations' onsets lie close together: their spread, from where one reaches 1 per μm to where all do, is 0.01 eV.", "Up to 10 eV, the mean ε₂, smoothed by 0.1 eV, has peaks of 4.0 at 3.0 eV, 5.6 at 5.1 eV, 5.5 at 8.0 eV and 5.9 at 9.8 eV.", "The mean index rises by 0.3382 from 656 to 486 nm, for an Abbe number of 4.5, which doesn't count, since the crystal absorbs at or near those wavelengths.", "Sunlight (AM1.5G) offers 10.2 mA/cm² above the band gap of 2.22 eV, of which a film 500 nm thick on a mirror, with no reflection at its front, absorbs 4.6 by direct transitions. With only the radiative loss of a perfect absorber with that gap, a film's efficiency would be 8.1%.", "HSE06 can hold up moments and open a false gap in a compound of a 4d or 5d metal that is really a metal, as many ruthenates and molybdates are.", "The remaining notes are on the crystal's structure and ground state.", "The crystal lies 7 meV per atom above another structure of this formula, one from our own calculations in space group Fm-3m.", "The crystal has moments on Os, which has no U, and in our tests on such compounds the gap in r²SCAN+U was typically a third of HSE06's."]}, "run_times": {"this_property": ["HSE06 single point (20 atoms, 32 k-points, spin-polarised): 25 s on 16 vCPUs (Intel Xeon).", "r²SCAN+U single point with independent-particle optics (20 atoms, 200 k-points, 190 bands, k·p interpolation between the k-points, spin-polarised): 75 s on 16 vCPUs (Intel Xeon).", "r²SCAN+U single point with independent-particle optics (20 atoms, 200 k-points, 1 k-point for the optics, 66 empty bands, spin-polarised): 29 s on 16 vCPUs (Intel Xeon).", "Together these used 34 vCPU-minutes."]}}